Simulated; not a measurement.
{"material": "amorphous SiO₂/largely crystalline HfO₂ with an oxide layer of 50% Ge and 50% Nb", "family": "dipole layers between amorphous silica and largely crystalline hafnia", "design": {"dopant": "Nb", "codopant": "Ge", "share": 50}, "added_cations_1e14_per_cm2": {"Ge": 3.63, "Nb": 3.63}, "method": "Learned potentials made this structure. NEP89 quenched the two films, and PET-MAD relaxed them, and then, with every mass set to 25 u, melted the middle of the stack at 5000 K, held it at 3200 K for 4.5 ps, cooled it to 1400 K in 9 ps and then to 100 K, and relaxed it. r²SCAN at 500 eV (PAW, Γ point, dipole correction) then relaxed it for up to 12 steps, towards 0.12 eV/Å. Atoms tagged 0 stayed where the potentials put them, and those tagged 2 moved as one body. The undoped stacks' and crystalline oxides' values were calculated beforehand in the DFT code, with the same PAW files. A threshold shift is the vacuum step of a blank, which is the same stack with a layer of HfO₂, less this stack's.", "check_against_measurements": "This method missed its check: for six elements, differences between mean shifts were 0.32 V off, where 0.25 was allowed and predicting no change gives 0.44. That supports a large change's direction, and not its size. The other quantities are unchecked. No measured shift was compared for Ge. No measured shift was compared for Nb.", "limits": "There is no silicon channel, gate metal or fixed charge, and the layer was put at the interface by hand. The potentials have no explicit long-range electrostatics. PET-MAD's energies favour large dipoles more than r²SCAN's do, so it probably exaggerates differences between layers. The slab's free faces can set its gap. The melt's height is fixed by an assumed volume for each oxide, which the added thickness mostly repeats.", "note": "This is one small glass. Its step scatters from glass to glass by 0.6 to 1.2 V, depending on the layer, so only the mean of many is a prediction. A state's shares are as the DFT code divides it among the atoms, and another division would give other shares.", "zero_of_the_shifts": "The blank only adds HfO₂ to HfO₂, which should shift nothing, yet its vacuum step lies 0.26 ± 0.05 V from that of the stack with no layer, for an unknown cause. So the zero of these shifts is unsure by about that much, and those from the blank were mostly more negative than the measured ones. This layer's mean shift is negative from the blank and positive from the stack with no layer, so the calculation doesn't show which way it moves a threshold.", "threshold_shift_of_all_cells_V": {"mean": -0.135, "standard_error": 0.064, "cells": 125, "mean_from_the_stack_with_no_layer": 0.124}, "r2SCAN": {"vacuum_step_hafnia_less_silica_eV": -0.005, "slab_gap_eV": 3.298, "highest_filled_state_shares": {"Si": 0.0, "O": 0.96, "Hf": 0.04, "Nb": 0.0, "Ge": 0.0}, "lowest_empty_state_shares": {"Si": 0.02, "O": 0.32, "Hf": 0.03, "Nb": 0.61, "Ge": 0.02}, "threshold_shift_V": -0.391, "largest_force_left_eV_per_angstrom": 0.089, "dopants": {"Ge": {"effective_coordination_number": 4.18, "oxygen_bond_angstrom": 1.774, "share_of_its_oxygens_on_Si": 0.33, "share_of_its_oxygens_on_Hf": 0.33}, "Nb": {"effective_coordination_number": 4.52, "oxygen_bond_angstrom": 1.909, "share_of_its_oxygens_on_Si": 0.37, "share_of_its_oxygens_on_Hf": 0.47}}, "Si_O_Si_bridges": 41, "oxygens_on_one_Si": 14, "O_O_bonds": 0}, "structure_from_the_learned_potentials": {"cell_angstrom": [10.5, 10.5, 31.0], "elements": "Si O O Si Si Si Si O O Si Si O Si O O O O O O Si O O Si O O O O Si O Si O Si O O O O O O Si O O O Si O Si O Si Si O Si O Si Si O O Si O O O O O O O Si O Si O O O O O O O O O O Hf O O O O O O Hf Hf O Hf Hf Hf Hf O Hf O O Hf Hf Hf O O O O O O Hf Hf O O O O O O O Hf O O Hf O O O O O Hf O Hf O O O O O O O Hf O Hf O Hf Hf O O O Hf O Hf Hf O O O O Nb O Nb O O O Ge Ge O O O O Ge O O Nb O O Nb O Ge O", "tags": "11100111110010101000110110011010100010101011100001110010100110110111010111121121121111111211121121112122112111212211122121112212122112112111221111111111111111111111111111", "positions_angstrom": [[8.562, 3.856, 14.841], [7.934, 7.956, 15.831], [2.305, 9.939, 11.33], [3.596, 3.694, 6.875], [5.059, 10.08, 8.695], [6.058, 0.975, 14.674], [4.606, 3.373, 14.872], [8.691, 1.042, 11.884], [8.123, 3.158, 13.444], [1.413, 9.067, 12.367], [6.963, 6.134, 8.463], [6.933, 4.547, 8.753], [9.311, 10.174, 11.301], [4.485, 0.013, 5.485], [4.453, 9.035, 12.613], [4.47, 0.942, 7.999], [2.364, 1.706, 13.142], [0.477, 1.61, 8.142], [4.698, 9.013, 7.547], [1.615, 8.083, 7.334], [4.968, 4.905, 15.178], [10.384, 6.072, 9.546], [4.222, 6.594, 6.828], [8.645, 6.354, 11.432], [9.029, 3.994, 10.249], [10.227, 4.294, 7.484], [6.672, 10.283, 8.862], [3.915, 9.985, 11.432], [2.999, 5.535, 10.437], [5.058, 1.201, 6.482], [10.137, 4.274, 14.675], [3.952, 9.093, 6.084], [10.079, 0.053, 9.961], [4.401, 7.62, 5.547], [2.312, 8.982, 6.125], [0.42, 6.954, 7.262], [2.115, 5.405, 13.582], [8.428, 6.353, 7.76], [2.975, 4.065, 9.721], [5.656, 6.439, 7.57], [10.38, 9.534, 12.339], [4.059, 3.789, 8.423], [3.628, 2.279, 12.244], [3.286, 3.052, 10.913], [7.632, 3.408, 9.71], [4.502, 2.638, 6.031], [7.608, 0.792, 7.963], [0.862, 3.185, 7.959], [8.03, 2.126, 8.834], [7.618, 7.544, 11.096], [7.64, 5.185, 15.146], [9.71, 5.334, 10.799], [9.959, 5.845, 8.001], [2.048, 3.235, 6.859], [8.245, 9.015, 10.965], [10.395, 0.1, 8.396], [6.838, 7.111, 9.749], [1.39, 3.783, 9.386], [3.802, 5.15, 6.227], [4.495, 9.475, 10.044], [5.496, 7.634, 14.627], [8.996, 0.065, 7.534], [2.502, 4.337, 17.919], [5.219, 7.688, 13.032], [0.916, 9.347, 8.135], [7.545, 2.081, 12.364], [6.89, 2.872, 11.077], [4.399, 0.979, 11.699], [6.688, 1.162, 6.647], [0.258, 4.903, 11.927], [2.917, 7.122, 7.743], [6.662, 7.61, 12.371], [3.996, 2.554, 21.204], [9.78, 1.916, 20.171], [0.518, 6.474, 20.589], [6.782, 0.323, 25.515], [2.243, 2.415, 17.354], [6.496, 8.593, 21.634], [8.712, 6.1, 23.875], [9.389, 5.781, 18.825], [7.439, 6.684, 20.217], [9.976, 4.059, 23.134], [2.744, 8.772, 16.501], [0.182, 0.158, 19.684], [2.351, 7.607, 20.256], [7.245, 1.118, 17.883], [3.406, 0.629, 19.916], [5.969, 2.236, 18.866], [0.154, 2.398, 21.974], [5.309, 5.9, 24.385], [5.458, 9.208, 17.167], [5.589, 2.373, 22.554], [9.683, 0.554, 17.854], [3.622, 9.491, 24.343], [6.988, 10.343, 20.709], [10.426, 5.974, 22.58], [7.648, 7.678, 23.169], [5.583, 5.088, 20.091], [6.653, 1.965, 20.784], [7.904, 3.321, 18.95], [6.694, 4.901, 25.359], [5.653, 4.091, 17.879], [0.414, 7.601, 23.639], [5.542, 9.942, 24.325], [7.33, 9.636, 17.121], [5.388, 0.227, 19.515], [7.456, 2.766, 23.425], [6.259, 6.159, 22.65], [9.207, 7.597, 21.816], [2.954, 5.423, 20.277], [2.034, 2.563, 23.26], [1.101, 3.854, 20.864], [2.786, 0.635, 23.087], [6.107, 7.97, 24.495], [8.616, 2.885, 16.146], [5.499, 6.941, 20.98], [4.426, 7.341, 19.271], [6.427, 0.355, 22.708], [4.668, 4.187, 23.362], [0.948, 8.961, 20.848], [3.555, 6.631, 24.887], [2.878, 4.076, 22.122], [3.292, 2.758, 15.587], [9.175, 7.664, 19.795], [8.59, 9.357, 23.786], [9.934, 0.891, 23.23], [3.827, 10.318, 21.658], [8.946, 2.487, 25.464], [1.839, 6.808, 18.37], [1.882, 5.726, 22.852], [4.502, 1.377, 23.911], [0.908, 4.993, 19.144], [5.887, 2.468, 15.32], [8.224, 1.016, 24.346], [1.486, 0.963, 21.255], [10.242, 9.383, 22.601], [8.348, 4.142, 24.56], [9.065, 9.994, 20.906], [3.612, 7.547, 21.911], [3.009, 9.222, 19.016], [2.505, 7.758, 23.643], [1.5, 9.69, 23.391], [7.31, 5.215, 18.872], [4.147, 5.319, 18.517], [10.473, 8.757, 18.514], [10.459, 9.033, 15.717], [6.796, 6.506, 17.496], [1.526, 0.994, 15.983], [1.034, 8.18, 17.061], [4.33, 6.662, 16.923], [6.126, 6.274, 15.769], [6.463, 1.168, 13.124], [7.164, 0.11, 15.383], [1.734, 0.992, 18.697], [9.525, 7.576, 15.297], [4.065, 8.339, 17.691], [1.656, 7.521, 11.96], [7.746, 9.017, 19.029], [9.945, 6.924, 13.741], [0.151, 6.619, 16.355], [0.358, 5.411, 13.594], [4.449, 3.229, 13.251], [4.513, 0.361, 14.765], [9.117, 2.29, 17.888], [1.981, 9.473, 13.85], [3.972, 2.031, 18.385], [2.638, 0.562, 14.624], [4.364, 6.424, 12.547], [2.729, 6.131, 12.067], [0.284, 3.269, 17.938]]}, "structure_after_r2SCAN": {"cell_angstrom": [10.5, 10.5, 31.0], "elements": "Si O O Si Si Si Si O O Si Si O Si O O O O O O Si O O Si O O O O Si O Si O Si O O O O O O Si O O O Si O Si O Si Si O Si O Si Si O O Si O O O O O O O Si O Si O O O O O O O O O O Hf O O O O O O Hf Hf O Hf Hf Hf Hf O Hf O O Hf Hf Hf O O O O O O Hf Hf O O O O O O O Hf O O Hf O O O O O Hf O Hf O O O O O O O Hf O Hf O Hf Hf O O O Hf O Hf Hf O O O O Nb O Nb O O O Ge Ge O O O O Ge O O Nb O O Nb O Ge O", "tags": "11100111110010101000110110011010100010101011100001110010100110110111010111121121121111111211121121112122112111212211122121112212122112112111221111111111111111111111111111", "positions_angstrom": [[8.642, 3.758, 14.833], [8.012, 7.826, 15.982], [2.356, 9.907, 11.41], [3.596, 3.694, 6.875], [5.059, 10.08, 8.695], [6.122, 0.844, 14.746], [4.693, 3.265, 14.975], [8.721, 0.981, 11.885], [8.165, 3.09, 13.436], [1.468, 9.054, 12.463], [6.963, 6.134, 8.463], [6.933, 4.547, 8.753], [9.371, 10.129, 11.301], [4.485, 0.013, 5.485], [4.497, 8.988, 12.674], [4.47, 0.942, 7.999], [2.375, 1.742, 13.24], [0.477, 1.61, 8.142], [4.698, 9.013, 7.547], [1.615, 8.083, 7.334], [5.059, 4.781, 15.353], [10.362, 6.07, 9.551], [4.222, 6.594, 6.828], [8.668, 6.346, 11.497], [9.008, 3.999, 10.28], [10.227, 4.294, 7.484], [6.672, 10.283, 8.862], [3.966, 9.964, 11.504], [3.024, 5.52, 10.468], [5.058, 1.201, 6.482], [10.211, 4.18, 14.639], [3.952, 9.093, 6.084], [10.126, 0.056, 9.966], [4.401, 7.62, 5.547], [2.312, 8.982, 6.125], [0.42, 6.954, 7.262], [2.185, 5.306, 13.58], [8.428, 6.353, 7.76], [2.981, 4.048, 9.753], [5.656, 6.439, 7.57], [10.426, 9.483, 12.344], [4.059, 3.789, 8.423], [3.636, 2.282, 12.324], [3.301, 3.046, 10.969], [7.621, 3.397, 9.73], [4.502, 2.638, 6.031], [7.608, 0.792, 7.963], [0.862, 3.185, 7.959], [8.03, 2.126, 8.834], [7.65, 7.532, 11.114], [7.715, 5.069, 15.176], [9.712, 5.332, 10.822], [9.959, 5.845, 8.001], [2.048, 3.235, 6.859], [8.321, 8.973, 10.909], [10.395, 0.1, 8.396], [6.86, 7.079, 9.773], [1.39, 3.783, 9.386], [3.802, 5.15, 6.227], [4.517, 9.52, 10.073], [5.602, 7.491, 14.697], [8.996, 0.065, 7.534], [2.655, 4.11, 18.239], [5.291, 7.648, 13.11], [0.916, 9.347, 8.135], [7.57, 2.001, 12.385], [6.905, 2.803, 11.096], [4.41, 0.968, 11.804], [6.688, 1.162, 6.647], [0.289, 4.916, 11.926], [2.917, 7.122, 7.743], [6.707, 7.662, 12.39], [4.203, 2.406, 21.433], [9.923, 1.689, 20.644], [0.713, 6.304, 20.865], [6.975, 0.132, 25.781], [2.423, 2.227, 17.59], [6.675, 8.42, 21.895], [8.905, 5.908, 24.141], [9.554, 5.609, 19.148], [7.549, 6.618, 20.354], [10.169, 3.868, 23.4], [2.858, 8.491, 16.749], [0.322, 0.068, 19.975], [2.482, 7.432, 20.501], [7.355, 1.002, 17.931], [3.574, 0.458, 20.164], [6.146, 2.033, 19.084], [0.379, 2.222, 22.318], [5.503, 5.709, 24.65], [5.57, 9.009, 17.373], [5.78, 2.177, 22.811], [9.841, 0.477, 18.105], [3.816, 9.3, 24.609], [7.161, 10.167, 20.973], [10.62, 5.782, 22.844], [7.842, 7.487, 23.435], [5.775, 4.948, 20.335], [6.86, 1.775, 21.013], [8.124, 3.139, 19.06], [6.888, 4.71, 25.624], [5.789, 3.886, 18.164], [0.608, 7.409, 23.905], [5.735, 9.751, 24.59], [7.413, 9.5, 17.272], [5.58, 0.051, 19.746], [7.649, 2.575, 23.691], [6.42, 5.995, 22.887], [9.373, 7.374, 22.073], [3.144, 5.258, 20.545], [2.227, 2.372, 23.526], [1.274, 3.68, 21.14], [2.98, 0.443, 23.353], [6.301, 7.779, 24.761], [8.756, 2.726, 16.093], [5.658, 6.79, 21.231], [4.548, 7.164, 19.51], [6.621, 0.164, 22.973], [4.861, 3.995, 23.627], [1.102, 8.806, 21.106], [3.749, 6.44, 25.153], [3.087, 3.908, 22.377], [3.394, 2.627, 15.717], [9.31, 7.573, 20.058], [8.784, 9.166, 24.052], [10.128, 0.7, 23.496], [4.063, 10.186, 21.913], [9.14, 2.296, 25.73], [1.945, 6.601, 18.606], [2.076, 5.534, 23.118], [4.696, 1.186, 24.177], [1.034, 4.795, 19.427], [5.978, 2.349, 15.374], [8.418, 0.824, 24.611], [1.721, 0.78, 21.508], [10.44, 9.179, 22.877], [8.542, 3.951, 24.826], [9.211, 9.706, 21.131], [3.756, 7.401, 22.15], [3.15, 9.068, 19.257], [2.699, 7.567, 23.908], [1.694, 9.498, 23.657], [7.489, 5.057, 19.096], [4.304, 5.124, 18.781], [10.631, 8.62, 18.772], [10.562, 8.859, 15.972], [7.053, 6.205, 17.595], [1.684, 0.837, 16.204], [1.133, 7.98, 17.312], [4.54, 6.469, 17.172], [6.234, 6.152, 15.906], [6.54, 1.059, 13.193], [7.164, -0.071, 15.49], [1.879, 0.888, 18.97], [9.625, 7.422, 15.503], [4.186, 8.144, 17.938], [1.74, 7.5, 12.096], [7.904, 8.922, 19.172], [10.067, 6.877, 13.904], [0.191, 6.443, 16.581], [0.429, 5.362, 13.61], [4.499, 3.188, 13.346], [4.554, 0.278, 14.817], [9.218, 2.166, 17.852], [1.984, 9.514, 13.949], [4.155, 1.788, 18.555], [2.697, 0.593, 14.724], [4.45, 6.385, 12.581], [2.811, 6.106, 12.116], [0.372, 3.104, 18.129]]}, "run_times": ["melt and quench of 2 cells with the learned potential PET-MAD, 64 runs (170 atoms): 2,487 to 5,472 s each on 4 vCPUs (AMD EPYC, Intel Xeon).", "r²SCAN relaxation, 128 runs (170 atoms): 121 to 1,749 s each on 16 vCPUs (AMD EPYC, Intel Xeon).", "HSE06 single point, 4 runs (170 atoms): 461 to 986 s each on 16 vCPUs (AMD EPYC, Intel Xeon)."]}